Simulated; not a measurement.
{"formula": "Ca12Bi4PN3", "space_group": "Im-3m", "property": "dielectric response", "method": {"name": "r²SCAN perturbation theory for the field, and r²SCAN+rVV10 finite displacements for the vibrations, at 0 K", "program": "dft", "known_error": "In our tests against measurements, in r²SCAN, electronic permittivities of main-group and closed-shell compounds were typically 4% too high (65 crystals), and static ones from 20 to 40 were 16% off (20, mostly measured at room temperature)."}, "notes": ["In our tests on crystals that have gaps under 1.5 eV and no Pb or Bi, the electronic permittivity was up to 40% off.", "The indices and the reflectance, at normal incidence, hold well below the gap and above the vibrations, and the polarisability is by Clausius and Mossotti's relation.", "Tensors have x along a and y in the plane of a and b, and a Born tensor is that of the atom at its site's listed position, with a row for each direction of the field. An element's sites are numbered in the structure's order.", "The listed frequencies are harmonic, at Γ and transverse, with each degenerate set given once. Stability away from Γ wasn't calculated.", "The remaining notes are on the crystal's structure and ground state.", "The ground state's two gaps alone don't show whether spin–orbit coupling has inverted the bands.", "Without spin–orbit coupling, the gap in r²SCAN+rVV10 of a compound of Pb, Bi or Po can be far wider than the real one, as it is in PbTe and Bi₂Te₃.", "With spin–orbit coupling a gap in r²SCAN+rVV10 is usually too narrow, unless the bands are inverted, so it needn't be nearer the real one than the gap without."], "caution": "Some of these results are doubtful; see the notes after them.", "structure": {"cell": {"a": 9.985}, "sites": [["Ca", "12d", 0.25, 0, 0.5], ["Ca", "12e", 0.2666, 0, 0], ["Bi", "8c", 0.25, 0.25, 0.25], ["P", "2a", 0, 0, 0], ["N", "6b", 0, 0.5, 0.5]], "relaxed_in": "r²SCAN+rVV10", "starting_structure": "a calculated one from the Alexandria database"}, "values": {"static_permittivity": 28.7, "electronic_permittivity": 10.4, "ionic_permittivity": 18.2, "refractive_index": 3.23, "principal_refractive_indices": [3.227, 3.227, 3.227], "birefringence": 0.0, "reflectance_below_the_gap": 0.278, "electronic_polarisability_Å3_per_formula_unit": 90.1, "static_permittivity_tensor": [[28.7, 0, 0], [0, 28.7, 0], [0, 0, 28.7]], "electronic_permittivity_tensor": [[10.4, 0, 0], [0, 10.4, 0], [0, 0, 10.4]], "born_charges_e": [{"site": "Ca1", "mean": 2.48, "tensor": [[2.22, 0, 0], [0, 2.61, 0], [0, 0, 2.61]]}, {"site": "Ca2", "mean": 2.47, "tensor": [[2.56, 0, 0], [0, 2.42, 0], [0, 0, 2.42]]}, {"site": "Bi", "mean": -3.17, "tensor": [[-3.17, 0.19, 0.19], [0.19, -3.17, 0.19], [0.19, 0.19, -3.17]]}, {"site": "P", "mean": -3.84}, {"site": "N", "mean": -4.4, "tensor": [[-4.64, 0, 0], [0, -4.28, 0], [0, 0, -4.28]]}], "infrared_active_frequencies_cm-1": [69, 89, 120, 176, 216, 261, 358, 467], "permittivity_that_each_adds": [0.32, 10.3, 0.9, 0.75, 0.13, 4.81, 0.23, 0.81], "other_optical_frequencies_cm-1": [45, 60, 63, 67, 124, 126, 141, 153, 158, 216, 232, 326, 338, 347], "highest_polar_longitudinal_frequency_cm-1": 491}, "ground_state": {"method": "r²SCAN+rVV10", "program": "dft", "energy_above_hull_meV_per_atom": 30, "magnetic_order": "none"}, "notes_on_the_results": {"notes": ["The least direct gap is only 0.64 eV in r²SCAN+rVV10, whose gaps are usually too narrow, and spin–orbit coupling is left out, so the electronic permittivity and the figures that follow from it may be far off.", "Of the 18.2 that the ions add to the mean permittivity, 10.3 comes from the vibration at 89 cm⁻¹ (kinetic energy 56% Ca and 40% Bi) and 4.81 from that at 261 cm⁻¹ (87% N and 11% Ca). The lowest vibration that adds 0.1 or more is at 69 cm⁻¹ (99% Bi), and adds 0.32. The polar vibrations' mean frequency, weighted by what each adds and taken over inverse squares, is 109 cm⁻¹.", "The lowest optical vibration's kinetic energy is 100% Ca, and the highest one's 92% N.", "Spin–orbit coupling more than halves the gap in r²SCAN+rVV10, so these values, which leave it out, may be far off.", "The structure's symmetry forbids piezoelectricity."]}, "run_times": {"this_property": ["r²SCAN+rVV10 finite-difference Γ-point phonons with their ground state (20 atoms, 5×5×5 k-mesh): 4.9 min on 16 vCPUs (Intel Xeon).", "r²SCAN DFPT permittivity and Born charges with their ground state (20 atoms, 5×5×5 k-mesh, 7×7×7 k-mesh for the density and further k-points of its own for the field's response): 3.6 min on 16 vCPUs (Intel Xeon).", "Together these used 2.3 vCPU-hours."]}}